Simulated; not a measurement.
{"formula": "C18H34MgN4O14", "space_group": "P-1", "property": "electric field gradients and quadrupole couplings", "method": {"name": "r²SCAN+rVV10", "program": "dft", "known_error": "In our tests on 74 crystals, 83 quadrupole couplings of various elements lay typically 10% from the measured ones, and within 25% four times in five, though small ones can be far off."}, "notes": ["The gradients are for atoms at rest. Vzz is the tensor's principal value of largest size. A coupling is the size of eQVzz/h, for the isotope's tabulated quadrupole moment Q (Stone, IAEA, INDC(NDS)-0833, 2021). A site's number counts its element's sites in the structure's order.", "Our tests had no ²H, and no ¹⁴N in a molecule. Where water or a CH₃, NH₃ or NH₄ group turns, a measured coupling is an average, and can be far smaller.", "The remaining notes are on the crystal's structure and ground state.", "In a crystal of molecules, the gap in r²SCAN+rVV10 was typically 35 to 45% narrower than by G₀W₀ in our tests."], "caution": "Some of these results are doubtful; see the notes after them.", "structure": {"cell": {"a": 7.313, "b": 9.026, "c": 10.283, "alpha": 92.89, "beta": 94.08, "gamma": 113.22}, "sites": [["N", "2i", 0.1811, 0.9626, 0.3699], ["N", "2i", 0.2543, 0.1914, 0.5103], ["H", "2i", 0.0767, 0.6666, 0.9355], ["H", "2i", 0.11, 0.7592, 0.244], ["H", "2i", 0.1408, 0.507, 0.1199], ["H", "2i", 0.1426, 0.0221, 0.2961], ["H", "2i", 0.1865, 0.6006, 0.4174], ["H", "2i", 0.1788, 0.5973, 0.6859], ["H", "2i", 0.2312, 0.252, 0.433], ["H", "2i", 0.3188, 0.9062, 0.0445], ["H", "2i", 0.3206, 0.2549, 0.5984], ["H", "2i", 0.3264, 0.0177, 0.6909], ["H", "2i", 0.3516, 0.7815, 0.77], ["H", "2i", 0.3652, 0.6568, 0.9907], ["H", "2i", 0.3887, 0.0884, 1.0094], ["H", "2i", 0.3928, 0.4092, 0.7963], ["H", "2i", 0.4301, 0.6731, 0.6538], ["H", "2i", 0.4131, 0.5419, 0.2783], ["H", "2i", 0.4624, 0.7292, 0.1314], ["Mg", "1a", 0, 0, 0], ["C", "2i", 0.0853, 0.3789, 0.088], ["C", "2i", 0.1222, 0.2859, 0.199], ["C", "2i", 0.1611, 0.808, 0.3444], ["C", "2i", 0.1713, 0.3527, 0.9624], ["C", "2i", 0.2018, 0.7236, 0.4404], ["C", "2i", 0.2406, 0.0408, 0.4917], ["C", "2i", 0.264, 0.7993, 0.5694], ["C", "2i", 0.2824, 0.956, 0.5934], ["C", "2i", 0.3085, 0.7089, 0.6762], ["O", "2i", 0.0589, 0.1338, 0.1805], ["O", "2i", 0.1294, 0.2101, 0.9165], ["O", "2i", 0.2126, 0.3663, 0.3045], ["O", "2i", 0.2765, 0.4756, 0.9078], ["O", "2i", 0.2787, 0.9975, 0.0411], ["O", "2i", 0.4151, 0.7593, 0.0483], ["O", "2i", 0.4706, 0.3645, 0.7436]], "relaxed_in": "r²SCAN+rVV10", "starting_structure": "a measured one from the Crystallography Open Database"}, "values": {"sites": {"N1": {"Vzz_1e21_V_per_m2": -4.33, "asymmetry": 0.69, "Vzz_axis": "at 89° to the line to its nearest atom, an H", "isotope": "14N", "quadrupole_coupling_size_MHz": 2.14, "highest_NQR_line_MHz": 1.97}, "N2": {"Vzz_1e21_V_per_m2": -6.2, "asymmetry": 0.61, "Vzz_axis": "at 85° to the line to its nearest atom, an H", "isotope": "14N", "quadrupole_coupling_size_MHz": 3.06, "highest_NQR_line_MHz": 2.77}, "H1": {"Vzz_1e21_V_per_m2": 2.74, "asymmetry": 0.01, "isotope": "2H", "quadrupole_coupling_size_MHz": 0.189, "highest_NQR_line_MHz": 0.142}, "H2": {"Vzz_1e21_V_per_m2": 2.86, "asymmetry": 0.08, "isotope": "2H", "quadrupole_coupling_size_MHz": 0.198, "highest_NQR_line_MHz": 0.153}, "H3": {"Vzz_1e21_V_per_m2": 2.8, "asymmetry": 0.03, "isotope": "2H", "quadrupole_coupling_size_MHz": 0.193, "highest_NQR_line_MHz": 0.147}, "H4": {"Vzz_1e21_V_per_m2": 2.52, "asymmetry": 0.22, "isotope": "2H", "quadrupole_coupling_size_MHz": 0.174, "highest_NQR_line_MHz": 0.14}, "H5": {"Vzz_1e21_V_per_m2": 2.81, "asymmetry": 0.08, "isotope": "2H", "quadrupole_coupling_size_MHz": 0.194, "highest_NQR_line_MHz": 0.15}, "H6": {"Vzz_1e21_V_per_m2": 2.79, "asymmetry": 0.02, "isotope": "2H", "quadrupole_coupling_size_MHz": 0.193, "highest_NQR_line_MHz": 0.146}, "H7": {"Vzz_1e21_V_per_m2": 2.71, "asymmetry": 0.22, "isotope": "2H", "quadrupole_coupling_size_MHz": 0.187, "highest_NQR_line_MHz": 0.151}, "H8": {"Vzz_1e21_V_per_m2": 3.37, "asymmetry": 0.13, "isotope": "2H", "quadrupole_coupling_size_MHz": 0.233, "highest_NQR_line_MHz": 0.183}, "H9": {"Vzz_1e21_V_per_m2": 2.85, "asymmetry": 0.2, "isotope": "2H", "quadrupole_coupling_size_MHz": 0.197, "highest_NQR_line_MHz": 0.157}, "H10": {"Vzz_1e21_V_per_m2": 2.87, "asymmetry": 0.1, "isotope": "2H", "quadrupole_coupling_size_MHz": 0.198, "highest_NQR_line_MHz": 0.154}, "H11": {"Vzz_1e21_V_per_m2": 2.81, "asymmetry": 0.04, "isotope": "2H", "quadrupole_coupling_size_MHz": 0.194, "highest_NQR_line_MHz": 0.148}, "H12": {"Vzz_1e21_V_per_m2": 2.86, "asymmetry": 0.13, "isotope": "2H", "quadrupole_coupling_size_MHz": 0.198, "highest_NQR_line_MHz": 0.155}, "H13": {"Vzz_1e21_V_per_m2": 3.17, "asymmetry": 0.14, "isotope": "2H", "quadrupole_coupling_size_MHz": 0.219, "highest_NQR_line_MHz": 0.172}, "H14": {"Vzz_1e21_V_per_m2": 2.99, "asymmetry": 0.11, "isotope": "2H", "quadrupole_coupling_size_MHz": 0.206, "highest_NQR_line_MHz": 0.161}, "H15": {"Vzz_1e21_V_per_m2": 2.75, "asymmetry": 0.03, "isotope": "2H", "quadrupole_coupling_size_MHz": 0.19, "highest_NQR_line_MHz": 0.144}, "H16": {"Vzz_1e21_V_per_m2": 3.26, "asymmetry": 0.1, "isotope": "2H", "quadrupole_coupling_size_MHz": 0.225, "highest_NQR_line_MHz": 0.175}, "H17": {"Vzz_1e21_V_per_m2": 3.05, "asymmetry": 0.12, "isotope": "2H", "quadrupole_coupling_size_MHz": 0.211, "highest_NQR_line_MHz": 0.165}, "Mg": {"Vzz_1e21_V_per_m2": -0.84, "asymmetry": 0.83, "isotope": "25Mg", "quadrupole_coupling_size_MHz": 4.02, "highest_NQR_line_MHz": 1.09}, "C1": {"Vzz_1e21_V_per_m2": -0.72, "asymmetry": 0.32}, "C2": {"Vzz_1e21_V_per_m2": 3.81, "asymmetry": 0.25}, "C3": {"Vzz_1e21_V_per_m2": -3.37, "asymmetry": 0.6}, "C4": {"Vzz_1e21_V_per_m2": 3.77, "asymmetry": 0.2}, "C5": {"Vzz_1e21_V_per_m2": 1.86, "asymmetry": 0.19}, "C6": {"Vzz_1e21_V_per_m2": -2.77, "asymmetry": 0.87}, "C7": {"Vzz_1e21_V_per_m2": 4.18, "asymmetry": 0.15}, "C8": {"Vzz_1e21_V_per_m2": 1.46, "asymmetry": 0.72}, "C9": {"Vzz_1e21_V_per_m2": 0.83, "asymmetry": 0.27}, "O1": {"Vzz_1e21_V_per_m2": -11.5, "asymmetry": 0.78, "isotope": "17O", "quadrupole_coupling_size_MHz": 7.14, "highest_NQR_line_MHz": 1.96}, "O2": {"Vzz_1e21_V_per_m2": -12.7, "asymmetry": 0.62, "isotope": "17O", "quadrupole_coupling_size_MHz": 7.89, "highest_NQR_line_MHz": 2.22}, "O3": {"Vzz_1e21_V_per_m2": -12.7, "asymmetry": 0.51, "isotope": "17O", "quadrupole_coupling_size_MHz": 7.87, "highest_NQR_line_MHz": 2.26}, "O4": {"Vzz_1e21_V_per_m2": -11.6, "asymmetry": 0.66, "isotope": "17O", "quadrupole_coupling_size_MHz": 7.21, "highest_NQR_line_MHz": 2.02}, "O5": {"Vzz_1e21_V_per_m2": -13.0, "asymmetry": 0.82, "isotope": "17O", "quadrupole_coupling_size_MHz": 8.08, "highest_NQR_line_MHz": 2.2}, "O6": {"Vzz_1e21_V_per_m2": -11.9, "asymmetry": 0.78, "isotope": "17O", "quadrupole_coupling_size_MHz": 7.34, "highest_NQR_line_MHz": 2.01}, "O7": {"Vzz_1e21_V_per_m2": -11.3, "asymmetry": 0.93, "isotope": "17O", "quadrupole_coupling_size_MHz": 6.97, "highest_NQR_line_MHz": 1.86}}}, "ground_state": {"method": "r²SCAN+rVV10", "program": "dft", "energy_above_hull_meV_per_atom": 88, "magnetic_order": "none"}, "notes_on_the_results": {"notes": ["By Löwdin's projections, N1's p orbital along the axis of Vzz holds 1.48 electrons, and the two across it 1.25 each on average; N2's p orbital along the axis of Vzz holds 1.63 electrons, and the two across it 1.30 each on average. These counts move charge from anions to cations, so they compare only between sites with like neighbours, and to about 0.03 electron. In our tests such counts followed large changes of a gradient, but not always those of about 10%.", "Where the asymmetry is near 1, Vzz's sign and axis say little.", "The remaining notes are on the crystal's structure and ground state.", "Its volume ends 5% smaller than in the measured structure from which it began. The calculation leaves out thermal and zero-point expansion."]}, "run_times": {"this_property": ["r²SCAN+rVV10 single point with electric field gradients (71 atoms, 72 k-points): 37 s on 16 vCPUs (Intel Xeon).", "r²SCAN+rVV10 single point (71 atoms, 72 k-points): 29 s on 16 vCPUs (AMD EPYC).", "Together these used 18 vCPU-minutes."]}}